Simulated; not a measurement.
{"formula": "V2WSe4S2", "space_group": "P3m1", "property": "Raman spectrum", "method": {"name": "harmonic modes at Γ, from force constants by displacements in r²SCAN+rVV10", "program": "The DFT code, with our own scripts for the modes and their symmetries", "known_error": "In our tests on 11 magnets with a gap, ten of them with a U, half of 62 measured Raman lines were met within 1.2%, and nine in ten within 3.8%."}, "notes": ["Only a few kinds of bond are examined in naming a mode's motion, so it may also stretch others.", "The lines' areas aren't calculated.", "Scattering by magnons is left out.", "A negative frequency is an imaginary one.", "The values leave out spin–orbit coupling.", "The remaining notes are on the crystal's structure and ground state.", "r²SCAN+rVV10 can choose the wrong magnetic order, or give one to a crystal that really has none."], "caution": "Some of these results are doubtful; see the notes after them.", "values": {"lines_allowed_by_symmetry": 16, "strongest_line_cm-1": null, "strongest_line_percent_of_area": null, "strongest_line_efficiency_1e-9_per_cm_per_sr": null, "total_efficiency_1e-9_per_cm_per_sr": null, "lines": [{"frequency_cm-1": -5, "symmetry": "E", "kinetic_energy_and_motion": "Se 41%, W 34%"}, {"frequency_cm-1": 20, "symmetry": "E", "kinetic_energy_and_motion": "Se 63%, V 20%"}, {"frequency_cm-1": 34, "symmetry": "A1", "kinetic_energy_and_motion": "W 40%, Se 35%"}, {"frequency_cm-1": 40, "symmetry": "A1", "kinetic_energy_and_motion": "Se 68%, V 22%"}, {"frequency_cm-1": 130, "symmetry": "E", "kinetic_energy_and_motion": "Se 100%"}, {"frequency_cm-1": 131, "symmetry": "E", "kinetic_energy_and_motion": "Se 100%"}, {"frequency_cm-1": 230, "symmetry": "A1", "kinetic_energy_and_motion": "Se 100%"}, {"frequency_cm-1": 232, "symmetry": "A1", "kinetic_energy_and_motion": "Se 100%"}, {"frequency_cm-1": 283, "symmetry": "E", "kinetic_energy_and_motion": "V 76%, Se 24%; stretches V–Se"}, {"frequency_cm-1": 283, "symmetry": "E", "kinetic_energy_and_motion": "V 76%, Se 24%; stretches V–Se"}, {"frequency_cm-1": 285, "symmetry": "E", "kinetic_energy_and_motion": "S 100%; stretches W–S"}, {"frequency_cm-1": 340, "symmetry": "E", "kinetic_energy_and_motion": "S 74%, W 26%; stretches W–S"}, {"frequency_cm-1": 368, "symmetry": "A1", "kinetic_energy_and_motion": "V 75%, Se 25%; stretches V–Se"}, {"frequency_cm-1": 369, "symmetry": "A1", "kinetic_energy_and_motion": "V 75%, Se 25%; stretches V–Se"}, {"frequency_cm-1": 418, "symmetry": "A1", "kinetic_energy_and_motion": "S 100%; stretches W–S"}, {"frequency_cm-1": 423, "symmetry": "A1", "kinetic_energy_and_motion": "S 75%, W 25%; stretches W–S"}], "optical_modes_by_where_symmetry_allows_them": {"Raman and infrared": "8A1 + 8E"}}, "structure": {"cell": {"a": 3.265, "c": 19.705}, "sites": [["V", "1a", 0, 0, 0], ["V", "1b", "1/3", "2/3", 0.3293], ["W", "1a", 0, 0, 0.6506], ["Se", "1a", 0, 0, 0.2481], ["Se", "1a", 0, 0, 0.4105], ["Se", "1b", "1/3", "2/3", 0.0812], ["Se", "1b", "1/3", "2/3", 0.9188], ["S", "1b", "1/3", "2/3", 0.5729], ["S", "1b", "1/3", "2/3", 0.7283]], "relaxed_in": "r²SCAN+rVV10", "starting_structure": "a calculated one from the Alexandria database"}, "ground_state": {"method": "r²SCAN+rVV10", "program": "dft", "energy_above_hull_meV_per_atom": 29, "magnetic_order": "ferrimagnetic", "kind_of_order_is_decided_in_this_method": false}, "notes_on_the_results": {"notes": ["No program here can calculate the response to a field of this crystal in r²SCAN+rVV10.", "The lowest frequency is too near zero to tell whether the crystal would distort, since for such a vibration a real one under 36 cm⁻¹ can't be told from an imaginary one.", "Its harmonic spectrum, by frozen waves, leaves it unsettled whether any mode is imaginary. The lowest came out at 10i cm⁻¹ at A.", "The remaining notes are on the crystal's structure and ground state.", "The magnetic order is undecided, since the lowest states are too close to rank with confidence. Its opposed V moments are equal, as in an antiferromagnet, and it counts as ferrimagnetic only because no symmetry relates their sites.", "Calculated moments can open a gap as narrow as this crystal's in one that is really a metal, as r²SCAN's do in TaSe₂, though a real gap may also be wider."]}, "run_times": {"this_property": ["r²SCAN+rVV10 finite-difference Γ-point phonons with their ground state, 2 runs (9 atoms, spin-polarised): 7.3 min (288 k-points) and 17 min (900 k-points) on 16 vCPUs (Intel Xeon)."]}}